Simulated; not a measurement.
{"formula": "Rb2NaMoOF5", "space_group": "Fmm2", "property": "band gap", "method": {"name": "HSE06, without phonons or spin–orbit coupling", "program": "dft", "known_error": "In our one test on a magnet of a 4d or 5d metal HSE06's gap was about 2 eV wider than the measured one, and in 44 magnetic insulators of 3d metals it missed by 0.7 eV on average."}, "notes": ["Whether the gap is direct is judged in the zone of the magnetic cell, which is twice as large as the crystal's primitive cell and folds its bands.", "An atomic sphere holds only a third to three quarters of a 4d or 5d ion's spin.", "The remaining notes are on the crystal's structure and ground state.", "The gap in r²SCAN+U may be too narrow, but a U on Mo or W can also open a gap in a crystal that is really a metal.", "r²SCAN+U can choose the wrong magnetic order, or give one to a crystal that really has none.", "With a U, an order of the d orbitals can distort a crystal far more than it really does."], "caution": "The crystal's structure or ground state is in some doubt; see the notes after the results.", "structure": {"cell": {"a": 8.512, "b": 8.693, "c": 8.565}, "sites": [["Rb", "8b", 0.25, 0.25, 0], ["Na", "4a", 0, 0, 0.2439], ["Mo", "4a", 0, 0, 0.7618], ["O", "4a", 0, 0, 0.9721], ["F", "4a", 0, 0, 0.5131], ["F", "8c", 0, 0.2375, 0.7522], ["F", "8d", 0.234, 0, 0.7357]], "relaxed_in": "r²SCAN+U (U = 2.7 eV on Mo)", "starting_structure": "a calculated one from the Open Quantum Materials Database"}, "values": {"band_gap_eV": 2.16, "gap_type": "direct", "least_direct_gap_eV": 2.16, "sizes_of_the_largest_moments_within_atomic_spheres_μB": {"Mo": 0.92}}, "ground_state": {"method": "r²SCAN+U", "program": "dft", "energy_above_hull_meV_per_atom": 48, "band_gap_eV": 1.57, "magnetic_order": "antiferromagnetic", "kind_of_order_is_decided_in_this_method": false}, "notes_on_the_results": {"notes": ["The remaining notes are on the crystal's structure and ground state.", "The crystal's relaxation began in space group I4mm with 10 atoms in the primitive cell, and didn't keep that symmetry.", "The magnetic order is undecided, since the lowest states are too close to rank with confidence.", "The gap depends on the order: in r²SCAN+U and on the same k-points, another state, with a net moment of 2.0 μB per formula unit, has a gap that is 0.14 eV narrower."]}, "run_times": {"this_property": ["HSE06 single point (20 atoms, 32 k-points, spin-polarised): 66 s on 16 vCPUs (Intel Xeon)."]}}